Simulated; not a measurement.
{"formula": "SrAl2O4", "space_group": "P2_1", "property": "second-order optical susceptibility", "method": {"name": "r²SCAN perturbation theory to third order, for the electrons at low frequency with the ions held", "program": "The DFT code for the response and 0.2.0 for the crystal's structure, with our own scripts for the figures over directions", "known_error": "In our tests on 17 crystals with gaps over 1.5 eV in r²SCAN, a main entry was typically 15% from the one measured with infrared light and at worst 3 times it, in NaNO₂, and small entries were far rougher."}, "notes": ["The response has local fields but no excitons, and keeps r²SCAN's own gap, which is about 4.9 eV on its k-mesh, though a mesh can miss the band edges.", "d is half of χ⁽²⁾, in Voigt's notation with x along a, y along b and z normal to both. Symmetry, and Kleinman's at low frequency, gives the entries that aren't listed, and all change sign in the inverted crystal.", "A powder's d is Kurtz and Perry's root mean square over orientations, which ignores phase matching. The largest d is a size, without its sign.", "Miller's ratio is the powder's d over the cube of the mean linear susceptibility.", "The remaining notes are on the crystal's structure and ground state.", "The gap in r²SCAN is typically 20 to 30% too narrow, by our tests."], "structure": {"cell": {"a": 5.163, "b": 8.809, "c": 8.446, "beta": 93.5}, "sites": [["Sr", "2a", 0.1991, 0, 0.0302], ["Sr", "2a", 0.2515, 0.993, 0.4898], ["Al", "2a", 0.2001, 0.3229, 0.3199], ["Al", "2a", 0.2224, 0.3247, 0.7081], ["Al", "2a", 0.2711, 0.6547, 0.2001], ["Al", "2a", 0.2882, 0.6619, 0.8099], ["O", "2a", 0.0626, 0.1983, 0.8284], ["O", "2a", 0.0977, 0.8275, 0.7941], ["O", "2a", 0.1015, 0.5092, 0.7323], ["O", "2a", 0.1182, 0.275, 0.513], ["O", "2a", 0.344, 0.5027, 0.3283], ["O", "2a", 0.3537, 0.6064, 0.0082], ["O", "2a", 0.4085, 0.1769, 0.2686], ["O", "2a", 0.4367, 0.8218, 0.264]], "relaxed_in": "r²SCAN", "starting_structure": "a measured one from the Crystallography Open Database"}, "values": {"powder_d_pm_per_V": 0.16, "largest_d_with_pump_and_harmonic_polarised_alike_pm_per_V": 0.28, "light_polarised_for_that_d": "at θ = 34° from z and φ = 98° from x", "d_pm_per_V": {"d23": -0.25, "d22": 0.05, "d16": 0.04, "d14": 0.03}, "refractive_indices_for_light_polarised": {"at θ = 20° from z and φ = 180° from x": 1.658, "along b": 1.665, "at θ = 70° from z and φ = 0° from x": 1.669}, "miller_ratio_pm_per_V": 0.029}, "measured": ["Measured: refractive index 1.663 (at 589 nm, greatest principal value).", "Measured: refractive index 1.649 (at 589 nm, least principal value)."], "ground_state": {"method": "r²SCAN", "program": "dft", "energy_above_hull_meV_per_atom": 0, "magnetic_order": "none"}, "notes_on_the_results": {"notes": ["The structure was relaxed with older ones."]}, "run_times": {"this_property": ["r²SCAN DFPT Raman tensors and χ⁽²⁾ with their ground state (28 atoms, 12 k-points, further k-points of its own for the field's response): 4.9 min on 16 vCPUs (Intel Xeon)."]}}